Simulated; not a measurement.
{"series": "Wet etching by water, with 3 further water molecules: Si(OH)–OSiH₃, with OSiH₃ or NHSiH₃ on the centre", "what_changes": "the number of NHSiH₃ groups on the centre", "about": "These values are gathered from the members' own records, and the series may have further members that aren't given here. A pair of members is compared in the methods that have both. The methods disagree on it if two put it in opposite orders, each by more than any stated margin, and it's otherwise too close to tell if one is within that margin. Signs are counted likewise. A percentage is null where the mean size is within the margin. Agreement between methods doesn't show that they're right.", "quantities": [{"quantity": "the free-energy barrier at 25 °C, in kJ/mol, as the largest rise from the separate reactants, their complex or an intermediate", "methods_and_checks": ["Each cluster is a free molecule, whose name gives the bond that breaks after a dash, or as atoms 1 and 2 of its SMILES, and one step's rate isn't a film's etch rate. The functionals' values are def2-TZVPD single points by PySCF 2.15.1, in SMD water unless another continuum is named, on B3LYP-D4's structures, which a learned potential proposed, and with B3LYP-D4's vibrations. Any CCSD(T) is Psi4 1.11's DLPNO, with MP2's correction to the basis limit and ωB97M-V's solvation. The separate reactants are the cluster alone, and the etchant with its waters, each at 1 mol/L but for water, which is pure. Every method's barrier is along the path whose top is the lowest found by ωB97M-V, though it may start from a minimum beside that path, and every method's highest free energy is on that same path, which needn't be the lowest by the other methods. These calculations missed their check against measurements. ωB97M-V's barriers are 13 kJ/mol (17%) off on average for molecules in water, and order 49 of 53 clearly different pairs rightly, but its differences are about as far off as the measured ones are large. Against films' etch rates it's 27 kJ/mol (30%) off for Si, Ge and their compounds, and 44 (54%) too low for metals' oxides. It orders only 24 of 35 clear pairs of films rightly, and wrongly makes nitride faster than silica in dilute HF, and Ge slower than Si in H₂O₂."], "members": [{"member": "Si(OSiH₃)₂(OH)–OSiH₃", "note": "Associative.", "ωB97M-V": 82.1, "PBE0-D3(BJ)": 79.7, "r²SCAN-D4": 72.4, "LC-ωPBE-D3(BJ)": 82.1, "CCSD(T)": 94.1, "ωB97M-V in C-PCM": 89.0}, {"member": "Si(NHSiH₃)(OSiH₃)(OH)–OSiH₃", "note": "Associative.", "ωB97M-V": 82.7, "PBE0-D3(BJ)": 76.3, "r²SCAN-D4": 69.0, "LC-ωPBE-D3(BJ)": 81.0, "ωB97M-V in C-PCM": 91.6}, {"member": "Si(NHSiH₃)₂(OH)–OSiH₃", "note": "Associative.", "ωB97M-V": 87.1, "PBE0-D3(BJ)": 81.9, "r²SCAN-D4": 73.6, "LC-ωPBE-D3(BJ)": 85.0, "ωB97M-V in C-PCM": 95.1}], "agreement": {"margin": 4.0, "all methods": {"on_each_member's_sign": {"agree": 3, "disagree": 0}, "on_each_pair's_order": {"agree": 0, "disagree": 0, "too_close_to_tell": 3}}, "PBE0-D3(BJ) against ωB97M-V": {"on_each_member's_sign": {"agree": 3, "disagree": 0}, "on_each_pair's_order": {"agree": 1, "disagree": 0, "too_close_to_tell": 2}, "mean_difference": -4.67, "mean_absolute_difference_as_percent_of_the_mean_size": 5.6, "mean_absolute_difference_in_changes_between_members_as_percent_of_their_mean_size": null}, "r²SCAN-D4 against ωB97M-V": {"on_each_member's_sign": {"agree": 3, "disagree": 0}, "on_each_pair's_order": {"agree": 1, "disagree": 0, "too_close_to_tell": 2}, "mean_difference": -12.3, "mean_absolute_difference_as_percent_of_the_mean_size": 14.6, "mean_absolute_difference_in_changes_between_members_as_percent_of_their_mean_size": null}, "LC-ωPBE-D3(BJ) against ωB97M-V": {"on_each_member's_sign": {"agree": 3, "disagree": 0}, "on_each_pair's_order": {"agree": 0, "disagree": 0, "too_close_to_tell": 3}, "mean_difference": -1.27, "mean_absolute_difference_as_percent_of_the_mean_size": 1.5, "mean_absolute_difference_in_changes_between_members_as_percent_of_their_mean_size": null}, "ωB97M-V in C-PCM against ωB97M-V": {"on_each_member's_sign": {"agree": 3, "disagree": 0}, "on_each_pair's_order": {"agree": 1, "disagree": 0, "too_close_to_tell": 2}, "mean_difference": 7.93, "mean_absolute_difference_as_percent_of_the_mean_size": 9.4, "mean_absolute_difference_in_changes_between_members_as_percent_of_their_mean_size": null}}}, {"quantity": "the path's highest free energy above the separate reactants at 25 °C, in kJ/mol", "methods_and_checks": ["Each cluster is a free molecule, whose name gives the bond that breaks after a dash, or as atoms 1 and 2 of its SMILES, and one step's rate isn't a film's etch rate. The functionals' values are def2-TZVPD single points by PySCF 2.15.1, in SMD water unless another continuum is named, on B3LYP-D4's structures, which a learned potential proposed, and with B3LYP-D4's vibrations. Any CCSD(T) is Psi4 1.11's DLPNO, with MP2's correction to the basis limit and ωB97M-V's solvation. The separate reactants are the cluster alone, and the etchant with its waters, each at 1 mol/L but for water, which is pure. Every method's barrier is along the path whose top is the lowest found by ωB97M-V, though it may start from a minimum beside that path, and every method's highest free energy is on that same path, which needn't be the lowest by the other methods. These calculations missed their check against measurements. ωB97M-V's barriers are 13 kJ/mol (17%) off on average for molecules in water, and order 49 of 53 clearly different pairs rightly, but its differences are about as far off as the measured ones are large. Against films' etch rates it's 27 kJ/mol (30%) off for Si, Ge and their compounds, and 44 (54%) too low for metals' oxides. It orders only 24 of 35 clear pairs of films rightly, and wrongly makes nitride faster than silica in dilute HF, and Ge slower than Si in H₂O₂."], "members": [{"member": "Si(OSiH₃)₂(OH)–OSiH₃", "ωB97M-V": 82.1, "PBE0-D3(BJ)": 79.7, "r²SCAN-D4": 72.4, "LC-ωPBE-D3(BJ)": 82.1, "CCSD(T)": 94.1, "ωB97M-V in C-PCM": 89.0}, {"member": "Si(NHSiH₃)(OSiH₃)(OH)–OSiH₃", "ωB97M-V": 82.7, "PBE0-D3(BJ)": 76.3, "r²SCAN-D4": 69.0, "LC-ωPBE-D3(BJ)": 81.0, "ωB97M-V in C-PCM": 91.6}, {"member": "Si(NHSiH₃)₂(OH)–OSiH₃", "ωB97M-V": 87.1, "PBE0-D3(BJ)": 81.9, "r²SCAN-D4": 73.6, "LC-ωPBE-D3(BJ)": 85.0, "ωB97M-V in C-PCM": 95.1}], "agreement": {"margin": 4.0, "all methods": {"on_each_member's_sign": {"agree": 3, "disagree": 0}, "on_each_pair's_order": {"agree": 0, "disagree": 0, "too_close_to_tell": 3}}, "PBE0-D3(BJ) against ωB97M-V": {"on_each_member's_sign": {"agree": 3, "disagree": 0}, "on_each_pair's_order": {"agree": 1, "disagree": 0, "too_close_to_tell": 2}, "mean_difference": -4.67, "mean_absolute_difference_as_percent_of_the_mean_size": 5.6, "mean_absolute_difference_in_changes_between_members_as_percent_of_their_mean_size": null}, "r²SCAN-D4 against ωB97M-V": {"on_each_member's_sign": {"agree": 3, "disagree": 0}, "on_each_pair's_order": {"agree": 1, "disagree": 0, "too_close_to_tell": 2}, "mean_difference": -12.3, "mean_absolute_difference_as_percent_of_the_mean_size": 14.6, "mean_absolute_difference_in_changes_between_members_as_percent_of_their_mean_size": null}, "LC-ωPBE-D3(BJ) against ωB97M-V": {"on_each_member's_sign": {"agree": 3, "disagree": 0}, "on_each_pair's_order": {"agree": 0, "disagree": 0, "too_close_to_tell": 3}, "mean_difference": -1.27, "mean_absolute_difference_as_percent_of_the_mean_size": 1.5, "mean_absolute_difference_in_changes_between_members_as_percent_of_their_mean_size": null}, "ωB97M-V in C-PCM against ωB97M-V": {"on_each_member's_sign": {"agree": 3, "disagree": 0}, "on_each_pair's_order": {"agree": 1, "disagree": 0, "too_close_to_tell": 2}, "mean_difference": 7.93, "mean_absolute_difference_as_percent_of_the_mean_size": 9.4, "mean_absolute_difference_in_changes_between_members_as_percent_of_their_mean_size": null}}}, {"quantity": "the free energy of the whole reaction with the neutral reagent, between separate molecules with no explicit water at 25 °C, in kJ/mol", "methods_and_checks": ["Each cluster is a free molecule, whose name gives the bond that breaks after a dash, or as atoms 1 and 2 of its SMILES, and one step's rate isn't a film's etch rate. The functionals' values are def2-TZVPD single points by PySCF 2.15.1, in SMD water unless another continuum is named, on B3LYP-D4's structures, which a learned potential proposed, and with B3LYP-D4's vibrations. Any CCSD(T) is Psi4 1.11's DLPNO, with MP2's correction to the basis limit and ωB97M-V's solvation. The separate reactants are the cluster alone, and the etchant with its waters, each at 1 mol/L but for water, which is pure.", "Against eight measured equilibria, ωB97M-V's net reactions are 28 kJ/mol (109%) too favourable for the four in which HF replaces a borate's OH, and 6 (47%) off on average for the rest."], "members": [{"member": "Si(OSiH₃)₂(OH)–OSiH₃", "ωB97M-V": 3.9, "PBE0-D3(BJ)": 5.3, "r²SCAN-D4": 3.0, "LC-ωPBE-D3(BJ)": 7.3, "CCSD(T)": 6.0, "ωB97M-V in C-PCM": 4.2}, {"member": "Si(NHSiH₃)(OSiH₃)(OH)–OSiH₃", "ωB97M-V": 4.2, "PBE0-D3(BJ)": 5.5, "r²SCAN-D4": 3.1, "LC-ωPBE-D3(BJ)": 7.7, "CCSD(T)": 6.0, "ωB97M-V in C-PCM": 4.1}, {"member": "Si(NHSiH₃)₂(OH)–OSiH₃", "ωB97M-V": 7.9, "PBE0-D3(BJ)": 9.7, "r²SCAN-D4": 7.0, "LC-ωPBE-D3(BJ)": 12.2, "CCSD(T)": 9.5, "ωB97M-V in C-PCM": 7.7}], "agreement": {"margin": 4.0, "all methods": {"on_each_member's_sign": {"agree": 1, "disagree": 0, "too_close_to_tell": 2}, "on_each_pair's_order": {"agree": 0, "disagree": 0, "too_close_to_tell": 3}}, "PBE0-D3(BJ) against ωB97M-V": {"on_each_member's_sign": {"agree": 2, "disagree": 0, "too_close_to_tell": 1}, "on_each_pair's_order": {"agree": 0, "disagree": 0, "too_close_to_tell": 3}, "mean_difference": 1.5, "mean_absolute_difference_as_percent_of_the_mean_size": 28.1, "mean_absolute_difference_in_changes_between_members_as_percent_of_their_mean_size": null}, "r²SCAN-D4 against ωB97M-V": {"on_each_member's_sign": {"agree": 1, "disagree": 0, "too_close_to_tell": 2}, "on_each_pair's_order": {"agree": 0, "disagree": 0, "too_close_to_tell": 3}, "mean_difference": -0.967, "mean_absolute_difference_as_percent_of_the_mean_size": 18.1, "mean_absolute_difference_in_changes_between_members_as_percent_of_their_mean_size": null}, "LC-ωPBE-D3(BJ) against ωB97M-V": {"on_each_member's_sign": {"agree": 2, "disagree": 0, "too_close_to_tell": 1}, "on_each_pair's_order": {"agree": 0, "disagree": 0, "too_close_to_tell": 3}, "mean_difference": 3.73, "mean_absolute_difference_as_percent_of_the_mean_size": 70.0, "mean_absolute_difference_in_changes_between_members_as_percent_of_their_mean_size": null}, "CCSD(T) against ωB97M-V": {"on_each_member's_sign": {"agree": 2, "disagree": 0, "too_close_to_tell": 1}, "on_each_pair's_order": {"agree": 0, "disagree": 0, "too_close_to_tell": 3}, "mean_difference": 1.83, "mean_absolute_difference_as_percent_of_the_mean_size": 34.4, "mean_absolute_difference_in_changes_between_members_as_percent_of_their_mean_size": null}, "ωB97M-V in C-PCM against ωB97M-V": {"on_each_member's_sign": {"agree": 2, "disagree": 0, "too_close_to_tell": 1}, "on_each_pair's_order": {"agree": 0, "disagree": 0, "too_close_to_tell": 3}, "mean_difference": 0.0, "mean_absolute_difference_as_percent_of_the_mean_size": 3.8, "mean_absolute_difference_in_changes_between_members_as_percent_of_their_mean_size": null}}}]}